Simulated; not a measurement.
{"formula": "La3CuAl2O9", "space_group": "P-3m1", "property": "magnetic ordering temperature, exchange couplings and magnons", "method": {"name": "r²SCAN linear response, with a classical Monte Carlo", "program": "The DFT code and UppASD 6.0.2", "known_error": "On insulators it came within a fifth of the measured ordering temperature for 10 of 16 in our first test, but within a quarter for only 3 of 11 in a second, where it gave 0.5 to 5 times the measured one."}, "notes": ["These values belong to the calculated collinear order, which may well not be the real one, and another order would have others.", "The spins are turned slightly, with all the electrons free to relax, and the energy is mapped on E = −Σ J e·e over pairs of unit vectors, so a positive J favours parallel spins.", "The response is on a k-mesh of 64 points, with 312 empty bands and a smearing of 0.05 eV.", "The model leaves out anisotropy, which can hold a collinear order against a small gain.", "The Curie–Weiss temperature is much rougher than an ordering temperature, and can have the wrong sign where couplings compete.", "A coupling's neighbours are the number of such pairs that an atom of its first site has, on average.", "With the same couplings, quantum spins S would have mean-field and Curie–Weiss temperatures (S + 1)/S times as large as these classical ones.", "On Cu, r²SCAN's magnons are probably too high, as Sr₂CuO₂Cl₂'s are by over half.", "An element's sites are numbered as they come in the structure.", "The remaining notes are on the crystal's structure and ground state.", "r²SCAN can choose the wrong magnetic order, or give one to a crystal that really has none."], "caution": "Some of these results are doubtful; see the notes after them.", "values": {"neel_temperature_K": null, "mean_field_temperature_K": null, "curie_weiss_temperature_K": -155, "model_keeps_the_order": false, "magnon_bandwidth_meV": null, "mean_spins_with_what_they_induce_μB": {"Cu": 1.93}, "chief_couplings": [{"pair": "Cu–Cu", "distance_Å": 5.39, "neighbours": 6, "spins": "67% opposed", "J_meV": -6.63}, {"pair": "Cu–Cu", "distance_Å": 8.52, "neighbours": 12, "spins": "67% opposed", "J_meV": {"from": -0.06, "to": -0.02}}, {"pair": "Cu–Cu", "distance_Å": 9.33, "neighbours": 2, "spins": "parallel", "J_meV": -0.04}, {"pair": "Cu–Cu", "distance_Å": 9.33, "neighbours": 4, "spins": "opposed", "J_meV": 0.03}]}, "structure": {"cell": {"a": 5.387, "c": 6.606}, "sites": [["La", "1a", 0, 0, 0], ["La", "2d", "1/3", "2/3", 0.3396], ["Cu", "1b", 0, 0, 0.5], ["Al", "2d", "1/3", "2/3", 0.8409], ["O", "3e", 0.5, 0, 0], ["O", "6i", 0.1701, 0.8299, 0.6707]], "relaxed_in": "r²SCAN", "starting_structure": "a calculated one from the Alexandria database"}, "ground_state": {"method": "r²SCAN", "program": "dft", "energy_above_hull_meV_per_atom": 45, "magnetic_order": "antiferromagnetic"}, "notes_on_the_results": {"notes": ["In this calculation it is an insulator. The moment on O2 (0.13 μB) counts as induced, and not as a spin.", "All of one atom's couplings add up to: Cu +14.1 meV. In such a sum each counts as positive where it favours this order. The model fades them out between 7 and 14 Å, and each sum is of the faded ones, though the chief couplings are given whole. Pairs that the crystal's symmetry relates have different couplings in this order, which no Heisenberg model on a rigid lattice would give. The couplings are therefore averaged, and then add up to: Cu +13.5 meV. In the model, parallel spins lie 27 meV per spin above this order, with the structure held.", "Cooled in UppASD, the model ends in a spiral or canted state, 3.2 meV per spin below this order. That gain is 32.3% of the cooled state's energy. In that state the Cu–Cu pairs at 5.39 Å that are parallel in this order have a mean cosine of −0.50, and the Cu–Cu pairs at 5.39 Å that are opposed in this order have a mean cosine of −0.50. That is for the averaged couplings. With those that were calculated, a small turn lowers this order's energy markedly, so a canted state or another order may lie lower.", "In a classical Monte Carlo (UppASD) the cooled state orders at 27 K, against 77 K in mean field. Since that state isn't the collinear order that was calculated, neither of its temperatures is given as a value. Couplings from small turns may not hold so far from the calculated order, so they suggest only that turning some spins would lower it. In one direction its order has next to no stiffness, since its layers or chains are hardly coupled or since couplings cancel, and a lone layer or chain of such spins never quite orders. So the Monte Carlo's figure is only an estimate: the temperature at which the order spreads across the finite sample that was simulated, or across one of its layers. Whether and where the real crystal orders would depend on its anisotropy and on quantum fluctuations, which are left out.", "In our tests this response put near neighbours' couplings up to about 4 meV too far in favour of the order that it started from. With couplings as weak as these, that can decide whether the order is stable, and raise its temperature and its magnons' energies and speeds.", "The remaining notes are on the crystal's structure and ground state.", "A non-collinear magnetic order, of which none was calculated, is likely to be lower.", "Without a U, the gap in r²SCAN of a compound with moments on an open d shell can be several times too narrow."]}, "run_times": {"this_property": ["r²SCAN single point (30 atoms, 48 k-points, spin-polarised, light settings): 8 s on 16 vCPUs (AMD EPYC).", "r²SCAN single point with exchange couplings (30 atoms, 64 k-points, spin-polarised): 5.0 min on 16 vCPUs (AMD EPYC).", "UppASD, classical Heisenberg Monte Carlo temperature scan with the model's ground state (2 spins and 58 couplings per cell, supercells of some thousands of spins): 36 s on 16 vCPUs (AMD EPYC).", "Together these used 91 vCPU-minutes."]}}